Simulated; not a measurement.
{"material": "amorphous SiO₂/largely crystalline HfO₂ with an oxide layer of 75% Nb and 25% Zr", "family": "dipole layers between amorphous silica and largely crystalline hafnia", "design": {"dopant": "Nb", "codopant": "Zr", "share": 25}, "added_cations_1e14_per_cm2": {"Nb": 5.44, "Zr": 1.81}, "method": "Learned potentials made this structure. NEP89 quenched the two films, and PET-MAD relaxed them, and then, with every mass set to 25 u, melted the middle of the stack at 5000 K, held it at 3200 K for 4.5 ps, cooled it to 1400 K in 9 ps and then to 100 K, and relaxed it. r²SCAN at 500 eV (PAW, Γ point, dipole correction) then relaxed it for up to 12 steps, towards 0.12 eV/Å. Atoms tagged 0 stayed where the potentials put them, and those tagged 2 moved as one body. The undoped stacks' and crystalline oxides' values were calculated beforehand in the DFT code, with the same PAW files. A threshold shift is the vacuum step of a blank, which is the same stack with a layer of HfO₂, less this stack's.", "check_against_measurements": "This method missed its check: for six elements, differences between mean shifts were 0.32 V off, where 0.25 was allowed and predicting no change gives 0.44. That supports a large change's direction, and not its size. The other quantities are unchecked. No measured shift was compared for Nb. No measured shift was compared for Zr.", "limits": "There is no silicon channel, gate metal or fixed charge, and the layer was put at the interface by hand. The potentials have no explicit long-range electrostatics. PET-MAD's energies favour large dipoles more than r²SCAN's do, so it probably exaggerates differences between layers. The slab's free faces can set its gap. The melt's height is fixed by an assumed volume for each oxide, which the added thickness mostly repeats.", "note": "This is one small glass. Its step scatters from glass to glass by 0.6 to 1.2 V, depending on the layer, so only the mean of many is a prediction. A state's shares are as the DFT code divides it among the atoms, and another division would give other shares.", "zero_of_the_shifts": "The blank only adds HfO₂ to HfO₂, which should shift nothing, yet its vacuum step lies 0.26 ± 0.05 V from that of the stack with no layer, for an unknown cause. So the zero of these shifts is unsure by about that much, and those from the blank were mostly more negative than the measured ones. This layer's mean shift is negative from the blank and positive from the stack with no layer, so the calculation doesn't show which way it moves a threshold.", "threshold_shift_of_all_cells_V": {"mean": -0.156, "standard_error": 0.06, "cells": 126, "mean_from_the_stack_with_no_layer": 0.112}, "r2SCAN": {"vacuum_step_hafnia_less_silica_eV": -0.307, "slab_gap_eV": 2.975, "highest_filled_state_shares": {"Si": 0.0, "O": 0.95, "Hf": 0.05, "Zr": 0.0, "Nb": 0.0}, "lowest_empty_state_shares": {"Si": 0.0, "O": 0.31, "Hf": 0.06, "Zr": 0.0, "Nb": 0.63}, "threshold_shift_V": -0.314, "largest_force_left_eV_per_angstrom": 0.115, "dopants": {"Nb": {"effective_coordination_number": 4.62, "oxygen_bond_angstrom": 1.918, "share_of_its_oxygens_on_Si": 0.08, "share_of_its_oxygens_on_Hf": 0.79}, "Zr": {"effective_coordination_number": 4.86, "oxygen_bond_angstrom": 2.054, "share_of_its_oxygens_on_Si": 0.44, "share_of_its_oxygens_on_Hf": 0.56}}, "Si_O_Si_bridges": 43, "oxygens_on_one_Si": 10, "O_O_bonds": 0}, "structure_from_the_learned_potentials": {"cell_angstrom": [10.5, 10.5, 30.0], "elements": "Si O O Si Si O O O O Si O O O Si O Si O Si O O O O Si O Si Si Si Si O O Si O O O Si Si Si Si O O O O Si O O O Si O O O O O O O O Si O O O O O O O O O Si O Si O Si O Si O O O Hf O O Hf O Hf Hf Hf O O Hf Hf O Hf O O O Hf O Hf O O O O O Hf Hf O O Hf O Hf O O O O O O Hf Hf O O Hf O O O O O Hf O Hf O O O Hf O Hf O O O Hf Hf O O Hf O O O O O O Zr Nb O Nb Zr O O O O O O Nb O Nb Nb O O Nb O O O O O O O", "tags": "011110101110101011011100011100110011010010000101001111111101111000100001212211212121211222211211112122212211112111122122121122222212211212112121111111111111111111111111111", "positions_angstrom": [[6.169, 8.598, 8.628], [9.66, 9.274, 12.15], [9.391, 3.094, 9.798], [10.348, 9.954, 10.785], [8.282, 5.256, 13.197], [3.147, 6.063, 6.869], [2.406, 5.524, 11.67], [7.966, 6.501, 6.125], [5.489, 8.378, 10.079], [9.544, 7.634, 12.028], [9.392, 0.831, 14.625], [3.481, 0.656, 8.288], [6.678, 5.301, 12.745], [1.668, 5.991, 7.559], [5.145, 7.895, 12.847], [1.436, 3.488, 6.26], [1.562, 8.977, 13.439], [1.716, 2.457, 12.879], [7.749, 8.847, 8.819], [1.811, 3.883, 13.728], [4.926, 1.181, 10.317], [0.533, 7.213, 11.507], [9.06, 3.06, 6.605], [9.16, 4.525, 7.25], [2.323, 1.757, 8.476], [10.093, 3.798, 11.05], [5.349, 4.91, 11.881], [1.38, 6.19, 10.569], [2.502, 4.258, 5.247], [5.231, 5.897, 5.469], [8.928, 7.974, 9.397], [9.004, 4.35, 12.089], [0.892, 1.212, 8.998], [1.892, 6.64, 9.039], [4.682, 7.706, 11.285], [5.654, 5.184, 19.548], [6.396, 6.218, 6.613], [2.426, 9.378, 12.123], [6.425, 4.864, 7.55], [9.197, 1.808, 7.639], [8.391, 4.665, 14.666], [5.918, 7.503, 7.468], [6.14, 3.351, 6.973], [2.119, 2.193, 6.924], [5.834, 2.175, 8.042], [2.991, 2.815, 9.559], [3.899, 4.96, 5.896], [3.101, 8.148, 11.243], [10.445, 3.09, 5.665], [4.702, 3.563, 6.224], [3.839, 7.753, 18.148], [3.15, 2.342, 12.119], [0.376, 4.972, 10.3], [0.548, 2.719, 11.788], [4.918, 6.127, 10.946], [4.035, 2.457, 10.781], [5.207, 3.563, 11.061], [9.383, 0.644, 10.268], [7.493, 2.953, 6.09], [4.308, 4.842, 13.193], [8.485, 7.36, 10.831], [10.262, 8.868, 9.572], [1.155, 9.758, 16.127], [9.209, 6.753, 8.457], [0.376, 6.528, 6.638], [5.028, 0.92, 8.707], [8.966, 6.741, 13.234], [9.854, 1.72, 9.121], [5.696, 10.062, 8.207], [9.309, 6.097, 7.008], [1.32, 4.409, 7.619], [2.644, 5.177, 13.23], [7.466, 10.233, 22.936], [9.403, 8.858, 15.065], [2.213, 2.498, 24.701], [5.717, 3.869, 23.226], [4.572, 1.297, 15.125], [4.202, 8.275, 15.388], [3.968, 6.453, 24.329], [0.332, 5.84, 20.064], [2.216, 3.868, 23.228], [7.968, 10.282, 15.44], [9.216, 9.119, 23.229], [5.732, 8.949, 21.223], [5.719, 5.308, 24.752], [7.375, 2.34, 20.595], [0.64, 7.79, 20.527], [7.465, 7.707, 22.744], [0.468, 6.454, 24.329], [0.464, 7.706, 22.744], [9.216, 7.749, 24.702], [2.255, 8.987, 21.034], [2.632, 7.025, 16.536], [5.718, 0.058, 24.751], [7.678, 5.124, 16.454], [0.466, 8.177, 18.555], [2.059, 3.81, 21.188], [9.288, 3.422, 21.066], [2.213, 7.748, 24.704], [10.119, 0.984, 19.661], [2.216, 9.118, 23.23], [7.468, 6.454, 24.328], [3.961, 7.706, 22.745], [4.989, 1.574, 17.909], [0.466, 1.205, 24.326], [0.466, 10.232, 22.938], [0.897, 2.186, 20.691], [1.918, 5.446, 17.59], [0.73, 3.542, 18.961], [5.497, 6.572, 20.387], [0.462, 2.456, 22.742], [4.32, 5.972, 16.302], [6.451, 4.1, 20.469], [5.662, 7.492, 17.251], [9.318, 4.712, 19.45], [9.216, 0.057, 24.752], [3.96, 2.456, 22.743], [0.875, 3.736, 17.003], [0.468, 4.983, 22.939], [2.217, 0.057, 24.753], [8.256, 2.894, 18.796], [5.714, 2.499, 24.697], [6.096, 9.485, 16.6], [4.035, 8.138, 20.341], [2.219, 5.306, 24.753], [3.967, 1.205, 24.327], [9.214, 2.499, 24.698], [3.967, 4.982, 22.938], [5.714, 7.749, 24.7], [9.217, 3.87, 23.226], [6.617, 6.691, 15.517], [7.467, 1.206, 24.325], [3.966, 10.232, 22.939], [9.251, 8.649, 21.008], [8.509, 7.034, 17.136], [5.716, 9.12, 23.228], [2.324, 4.954, 19.591], [7.462, 2.458, 22.741], [4.228, 4.564, 19.158], [7.4, 7.86, 20.615], [9.218, 5.308, 24.752], [8.182, 6.172, 20.027], [7.467, 4.985, 22.936], [2.709, 6.331, 14.332], [9.088, 9.896, 17.375], [6.669, 10.095, 13.967], [4.789, 9.939, 14.271], [6.105, 0.004, 18.265], [2.765, 2.005, 19.468], [4.597, 2.615, 16.42], [4.945, 6.538, 14.437], [2.605, 6.69, 20.404], [7.371, 1.101, 16.957], [7.451, 0.529, 19.474], [6.528, 8.553, 18.818], [9.503, 4.658, 17.301], [1.44, 1.229, 13.852], [0.438, 10.146, 14.551], [4.362, 10.116, 19.431], [9.982, 8.105, 16.924], [9.134, 1.206, 18.082], [0.698, 7.066, 15.985], [6.39, 5.652, 18.118], [3.75, 1.061, 20.634], [2.153, 0.958, 21.617], [1.406, 10.223, 11.157], [5.518, 1.673, 20.859], [3.697, 10.219, 12.65], [6.047, 3.77, 16.137], [10.356, 1.996, 16.943], [2.792, 3.151, 16.479]]}, "structure_after_r2SCAN": {"cell_angstrom": [10.5, 10.5, 30.0], "elements": "Si O O Si Si O O O O Si O O O Si O Si O Si O O O O Si O Si Si Si Si O O Si O O O Si Si Si Si O O O O Si O O O Si O O O O O O O O Si O O O O O O O O O Si O Si O Si O Si O O O Hf O O Hf O Hf Hf Hf O O Hf Hf O Hf O O O Hf O Hf O O O O O Hf Hf O O Hf O Hf O O O O O O Hf Hf O O Hf O O O O O Hf O Hf O O O Hf O Hf O O O Hf Hf O O Hf O O O O O O Zr Nb O Nb Zr O O O O O O Nb O Nb Nb O O Nb O O O O O O O", "tags": "011110101110101011011100011100110011010010000101001111111101111000100001212211212121211222211211112122212211112111122122121122222212211212112121111111111111111111111111111", "positions_angstrom": [[6.169, 8.598, 8.628], [9.721, 9.295, 12.132], [9.429, 3.104, 9.793], [10.402, 9.967, 10.771], [8.368, 5.277, 13.198], [3.147, 6.063, 6.869], [2.487, 5.59, 11.668], [7.966, 6.501, 6.125], [5.521, 8.408, 10.085], [9.594, 7.664, 12.022], [9.541, 0.968, 14.589], [3.481, 0.656, 8.288], [6.752, 5.316, 12.778], [1.668, 5.991, 7.559], [5.26, 7.95, 12.857], [1.436, 3.488, 6.26], [1.668, 9.063, 13.438], [1.794, 2.565, 12.875], [7.749, 8.847, 8.819], [1.869, 3.995, 13.717], [4.946, 1.215, 10.307], [0.578, 7.231, 11.502], [9.06, 3.06, 6.605], [9.16, 4.525, 7.25], [2.323, 1.757, 8.476], [10.139, 3.809, 11.044], [5.431, 4.936, 11.886], [1.424, 6.203, 10.579], [2.502, 4.258, 5.247], [5.231, 5.897, 5.469], [8.945, 7.989, 9.391], [9.044, 4.383, 12.056], [0.892, 1.212, 8.998], [1.892, 6.64, 9.039], [4.756, 7.745, 11.321], [5.949, 5.337, 19.55], [6.396, 6.218, 6.613], [2.523, 9.454, 12.121], [6.425, 4.864, 7.55], [9.197, 1.808, 7.639], [8.545, 4.681, 14.656], [5.918, 7.503, 7.468], [6.14, 3.351, 6.973], [2.119, 2.193, 6.924], [5.834, 2.175, 8.042], [3.018, 2.835, 9.526], [3.899, 4.96, 5.896], [3.18, 8.194, 11.274], [10.445, 3.09, 5.665], [4.702, 3.563, 6.224], [4.122, 7.926, 18.146], [3.215, 2.455, 12.096], [0.443, 4.97, 10.305], [0.601, 2.751, 11.795], [5.004, 6.168, 10.973], [4.082, 2.517, 10.75], [5.268, 3.616, 11.014], [9.406, 0.646, 10.269], [7.493, 2.953, 6.09], [4.395, 4.869, 13.191], [8.528, 7.38, 10.832], [10.282, 8.885, 9.551], [1.314, 9.97, 16.134], [9.209, 6.753, 8.457], [0.376, 6.528, 6.638], [5.028, 0.92, 8.707], [9.032, 6.77, 13.229], [9.854, 1.72, 9.121], [5.696, 10.062, 8.207], [9.309, 6.097, 7.008], [1.32, 4.409, 7.619], [2.748, 5.267, 13.235], [7.798, 10.429, 22.896], [9.567, 8.99, 15.051], [2.544, 2.693, 24.662], [6.049, 4.065, 23.187], [4.781, 1.386, 15.085], [4.415, 8.377, 15.371], [4.3, 6.648, 24.29], [0.629, 6.025, 20.044], [2.548, 4.063, 23.189], [8.132, 10.411, 15.404], [9.548, 9.315, 23.189], [6.067, 9.128, 21.187], [6.051, 5.503, 24.713], [7.674, 2.5, 20.568], [0.97, 7.971, 20.506], [7.797, 7.903, 22.705], [0.8, 6.65, 24.29], [0.795, 7.902, 22.705], [9.548, 7.944, 24.662], [2.586, 9.193, 20.989], [2.865, 7.225, 16.579], [6.05, 0.253, 24.712], [7.91, 5.235, 16.448], [0.742, 8.335, 18.524], [2.371, 3.98, 21.139], [9.608, 3.597, 21.017], [2.545, 7.943, 24.664], [10.397, 1.178, 19.61], [2.547, 9.314, 23.191], [7.8, 6.65, 24.289], [4.293, 7.902, 22.706], [5.242, 1.706, 17.876], [0.798, 1.4, 24.287], [0.798, 10.427, 22.899], [1.196, 2.368, 20.662], [2.173, 5.622, 17.564], [1.036, 3.713, 18.922], [5.811, 6.738, 20.366], [0.794, 2.651, 22.703], [4.529, 6.123, 16.321], [6.754, 4.263, 20.479], [5.926, 7.635, 17.23], [9.629, 4.893, 19.42], [9.548, 0.253, 24.713], [4.292, 2.651, 22.703], [1.138, 3.904, 16.972], [0.8, 5.179, 22.9], [2.549, 0.252, 24.713], [8.518, 3.063, 18.742], [6.046, 2.694, 24.658], [6.31, 9.625, 16.584], [4.36, 8.304, 20.344], [2.551, 5.502, 24.714], [4.299, 1.4, 24.288], [9.545, 2.694, 24.658], [4.298, 5.178, 22.899], [6.046, 7.944, 24.661], [9.548, 4.065, 23.187], [6.819, 6.772, 15.494], [7.799, 1.401, 24.286], [4.298, 10.427, 22.899], [9.575, 8.835, 20.971], [8.728, 7.176, 17.082], [6.048, 9.315, 23.188], [2.608, 5.147, 19.563], [7.794, 2.654, 22.702], [4.514, 4.73, 19.177], [7.735, 8.046, 20.581], [9.549, 5.503, 24.713], [8.478, 6.345, 19.979], [7.799, 5.18, 22.897], [2.885, 6.408, 14.339], [9.304, 10.044, 17.35], [6.831, 10.188, 13.927], [4.954, 10.03, 14.226], [6.379, 0.154, 18.26], [3.044, 2.134, 19.419], [4.827, 2.718, 16.374], [5.114, 6.565, 14.457], [2.899, 6.874, 20.394], [7.613, 1.25, 16.934], [7.748, 0.683, 19.449], [6.822, 8.699, 18.779], [9.775, 4.837, 17.272], [1.588, 1.332, 13.845], [0.586, 10.271, 14.551], [4.676, 10.268, 19.415], [10.2, 8.273, 16.923], [9.4, 1.377, 18.042], [0.944, 7.297, 15.96], [6.654, 5.774, 18.099], [4.037, 1.235, 20.609], [2.461, 1.164, 21.616], [1.466, 10.24, 11.13], [5.817, 1.85, 20.782], [3.802, 10.302, 12.619], [6.22, 3.921, 16.073], [10.608, 2.172, 16.891], [3.05, 3.312, 16.431]]}, "run_times": ["melt and quench of 2 cells with the learned potential PET-MAD, 64 runs (171 atoms): 4,089 to 6,558 s each on 4 vCPUs (AMD EPYC).", "r²SCAN relaxation, 128 runs (171 atoms): 105 to 1,025 s each on 16 vCPUs (AMD EPYC, Intel Xeon).", "HSE06 single point, 4 runs (171 atoms): 503 to 756 s each on 16 vCPUs (AMD EPYC)."]}